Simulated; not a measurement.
{"formula": "Fe14CoGa", "space_group": "Cmmm", "property": "electric field gradients and quadrupole couplings", "method": {"name": "r²SCAN", "program": "dft", "known_error": "In our tests on 74 crystals, none a known magnet or with a U, 83 quadrupole couplings lay typically 10% from the measured ones, but small ones can be far off, and in four salts with nearly degenerate d orbitals Fe's Mössbauer splittings were mostly 1.6 to 3 times too large."}, "notes": ["The gradients are for atoms at rest. Vzz is the tensor's principal value of largest size. A coupling is the size of eQVzz/h, for the isotope's tabulated quadrupole moment Q (Stone, IAEA, INDC(NDS)-0833, 2021). A site's number counts its element's sites in the structure's order.", "The gradients are those of the magnetic state, whose order, uneven filling of the orbitals or slight distortion can give a site a gradient or an asymmetry that the structure's symmetry forbids. Where it makes a site's atoms differ, the largest is given. An NQR line leaves out the hyperfine field of that order, which would split it.", "The remaining notes are on the crystal's structure and ground state.", "r²SCAN puts the magnetic metals Cr, Fe and Co too low in energy beside many of their compounds, so one that has been made can seem unstable, most of all where that element is among its competing phases.", "r²SCAN can give a metal moments that are too large, or that the real one lacks, and can choose the wrong order."], "caution": "Some of these results are doubtful; see the notes after them.", "values": {"sites": {"Fe1": {"Vzz_1e21_V_per_m2": 0.77, "asymmetry": 0.37}, "Fe2": {"Vzz_1e21_V_per_m2": 0.54, "asymmetry": 0.71}, "Fe3": {"Vzz_1e21_V_per_m2": 0.79, "asymmetry": 0.69}, "Fe4": {"Vzz_1e21_V_per_m2": 5.29, "asymmetry": 0.64}, "Fe5": {"Vzz_1e21_V_per_m2": 1.98, "asymmetry": 0.53}, "Fe6": {"Vzz_1e21_V_per_m2": 2.68, "asymmetry": 0.65}, "Co": {"Vzz_1e21_V_per_m2": 4.66, "asymmetry": 0.18, "isotope": "59Co", "quadrupole_coupling_size_MHz": 47.3, "highest_NQR_line_MHz": 10.1}, "Ga": {"Vzz_1e21_V_per_m2": 1.6, "asymmetry": 0.69, "Vzz_axis": "along a", "isotope": "69Ga", "quadrupole_coupling_size_MHz": 6.61, "highest_NQR_line_MHz": 3.56}}}, "structure": {"cell": {"a": 5.782, "b": 8.077, "c": 8.07}, "sites": [["Fe", "2a", 0, 0, 0], ["Fe", "2b", 0.5, 0, 0], ["Fe", "4e", 0.25, 0.25, 0], ["Fe", "4f", 0.25, 0.25, 0.5], ["Fe", "8n", 0, 0.2467, 0.2503], ["Fe", "8o", 0.2573, 0, 0.2487], ["Co", "2c", 0.5, 0, 0.5], ["Ga", "2d", 0, 0, 0.5]], "relaxed_in": "r²SCAN", "starting_structure": "a calculated one from the Alexandria database"}, "ground_state": {"method": "r²SCAN", "program": "dft", "energy_above_hull_meV_per_atom": 6, "magnetic_order": "ferromagnetic"}, "notes_on_the_results": {"notes": ["At Ga, a coarser mesh of k-points changes the gradient by 6%.", "By Löwdin's projections, Ga's p orbital along the axis of Vzz holds 1.01 electrons, and the two across it 1.03 each on average. These counts move charge from anions to cations, so they compare only between sites with like neighbours, and to about 0.03 electron. In our tests an imbalance of under 0.2 electron followed the gradient poorly.", "At Fe1, Fe2, Fe3, Fe4, Fe5, Fe6 and Co, a coarser mesh of k-points may change the gradient by up to a quarter, or by 0.04 × 10²¹ V/m² where it is small."]}, "run_times": {"this_property": ["r²SCAN single point with electric field gradients, 2 runs (16 atoms, spin-polarised): 74 s (500 k-points) and 1.9 min (968 k-points) on 16 vCPUs (AMD EPYC).", "r²SCAN single point (16 atoms, 1,152 k-points, spin-polarised): 2.7 min on 16 vCPUs (AMD EPYC).", "Together these used 93 vCPU-minutes."]}}